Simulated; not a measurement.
{"material": "amorphous SiO₂/largely crystalline HfO₂ with an oxide layer of 75% Ti and 25% Ta", "family": "dipole layers between amorphous silica and largely crystalline hafnia", "design": {"dopant": "Ti", "codopant": "Ta", "share": 25}, "added_cations_1e14_per_cm2": {"Ta": 1.81, "Ti": 5.44}, "method": "Learned potentials made this structure. NEP89 quenched the two films, and PET-MAD relaxed them, and then, with every mass set to 25 u, melted the middle of the stack at 5000 K, held it at 3200 K for 4.5 ps, cooled it to 1400 K in 9 ps and then to 100 K, and relaxed it. r²SCAN at 500 eV (PAW, Γ point, dipole correction) then relaxed it for up to 12 steps, towards 0.12 eV/Å. Atoms tagged 0 stayed where the potentials put them, and those tagged 2 moved as one body. The undoped stacks' and crystalline oxides' values were calculated beforehand in the DFT code, with the same PAW files. A threshold shift is the vacuum step of a blank, which is the same stack with a layer of HfO₂, less this stack's.", "check_against_measurements": "This method missed its check: for six elements, differences between mean shifts were 0.32 V off, where 0.25 was allowed and predicting no change gives 0.44. That supports a large change's direction, and not its size. The other quantities are unchecked. Measured with Ti alone, in other stacks: about +0.25 V for 1 nm of its oxide (Maeng et al., Applied Physics Letters 96, 082905, 2010).", "limits": "There is no silicon channel, gate metal or fixed charge, and the layer was put at the interface by hand. The potentials have no explicit long-range electrostatics. PET-MAD's energies favour large dipoles more than r²SCAN's do, so it probably exaggerates differences between layers. The slab's free faces can set its gap. The melt's height is fixed by an assumed volume for each oxide, which the added thickness mostly repeats.", "note": "This is one small glass. Its step scatters from glass to glass by 0.6 to 1.2 V, depending on the layer, so only the mean of many is a prediction. A state's shares are as the DFT code divides it among the atoms, and another division would give other shares.", "zero_of_the_shifts": "The blank only adds HfO₂ to HfO₂, which should shift nothing, yet its vacuum step lies 0.26 ± 0.05 V from that of the stack with no layer, for an unknown cause. So the zero of these shifts is unsure by about that much, and those from the blank were mostly more negative than the measured ones.", "threshold_shift_of_all_cells_V": {"mean": -0.002, "standard_error": 0.066, "cells": 128, "mean_from_the_stack_with_no_layer": 0.263}, "r2SCAN": {"vacuum_step_hafnia_less_silica_eV": 0.05, "slab_gap_eV": 1.89, "highest_filled_state_shares": {"Si": 0.0, "O": 0.96, "Hf": 0.04, "Ti": 0.0, "Ta": 0.0}, "lowest_empty_state_shares": {"Si": 0.01, "O": 0.22, "Hf": 0.01, "Ti": 0.71, "Ta": 0.05}, "threshold_shift_V": -1.442, "largest_force_left_eV_per_angstrom": 0.923, "dopants": {"Ta": {"effective_coordination_number": 4.48, "oxygen_bond_angstrom": 1.908, "share_of_its_oxygens_on_Si": 0.33, "share_of_its_oxygens_on_Hf": 0.56}, "Ti": {"effective_coordination_number": 4.46, "oxygen_bond_angstrom": 1.873, "share_of_its_oxygens_on_Si": 0.19, "share_of_its_oxygens_on_Hf": 0.71}}, "Si_O_Si_bridges": 42, "oxygens_on_one_Si": 12, "O_O_bonds": 0}, "structure_from_the_learned_potentials": {"cell_angstrom": [10.5, 10.5, 29.0], "elements": "Si O O O O O O O O O Si Si O Si O O O O O Si O O Si Si Si O O Si O O O O O Si Si Si Si O O O Si O Si O O Si O Si O O O O O O O Si Si O O Si O Si Si O O Si O O O O O Si Hf Hf O Hf Hf O O O Hf O Hf O O O O O O O O O O O Hf Hf O O O O O O O O O O O Hf O O O Hf O Hf Hf O Hf O O Hf O Hf Hf O O Hf O O Hf O O Hf Hf O Hf O O O Hf O Hf O O Hf O Ti O O Ti O Ti Ti O Ta Ti O O O Ti O O O O O O O O Ta O", "tags": "0100100000001111101000011001101000111101010101101010101100100110000111101112121222122222222111221122211212211212121112121222111221112121111212211111111111111111111111111", "positions_angstrom": [[1.001, 0.464, 6.206], [0.855, 9.462, 9.915], [0.733, 9.462, 5.579], [10.414, 1.648, 5.865], [2.404, 10.101, 11.973], [9.079, 9.995, 8.543], [3.467, 5.588, 7.418], [7.79, 6.24, 5.218], [2.524, 7.428, 5.593], [0.857, 7.606, 7.531], [3.625, 1.691, 6.67], [9.263, 5.832, 5.801], [1.43, 2.608, 11.065], [4.049, 10.018, 11.852], [9.438, 3.54, 11.596], [7.31, 5.594, 11.633], [5.494, 4.49, 10.222], [1.061, 4.887, 7.768], [10.386, 1.457, 12.824], [0.24, 6.236, 8.161], [2.949, 3.075, 7.156], [9.174, 3.035, 7.898], [0.988, 7.881, 5.928], [8.454, 6.822, 14.453], [2.445, 3.852, 11.144], [4.939, 6.402, 5.27], [7.831, 2.153, 5.84], [10.409, 2.236, 11.409], [0.347, 6.48, 9.714], [4.55, 7.909, 7.35], [4.869, 1.983, 10.033], [6.599, 3.22, 7.898], [0.977, 0.293, 7.812], [2.572, 4.368, 8.031], [8.712, 4.95, 11.17], [0.002, 0.064, 9.086], [0.692, 6.34, 11.26], [7.685, 9.107, 10.479], [10.41, 6.859, 5.208], [4.957, 6.06, 12.325], [3.802, 6.824, 6.385], [7.379, 2.564, 10.178], [9.294, 2.764, 6.274], [8.469, 4.77, 9.562], [5.089, 1.95, 6.002], [5.838, 5.906, 10.956], [2.852, 4.178, 9.604], [7.906, 3.385, 8.875], [4.73, 0.747, 12.694], [3.947, 0.714, 7.903], [6.062, 3.044, 12.355], [9.305, 6.053, 7.425], [10.046, 1.232, 10.154], [6.349, 5.993, 7.38], [1.585, 5.111, 11.683], [5.892, 3.01, 10.728], [7.565, 9.588, 8.874], [6.233, 4.165, 5.443], [1.469, 7.649, 11.79], [6.339, 5.727, 5.773], [6.504, 0.295, 8.648], [4.952, 0.613, 9.171], [1.175, 9.204, 11.461], [2.498, 0.951, 5.758], [7.126, 8.416, 7.855], [6.422, 2.822, 6.311], [9.533, 4.225, 5.548], [9.702, 6.088, 11.851], [5.768, 7.021, 9.729], [3.574, 3.602, 12.231], [4.457, 10.012, 10.261], [5.906, 7.376, 8.085], [2.716, 5.272, 18.334], [8.7, 2.91, 19.631], [9.335, 7.614, 18.213], [8.74, 6.998, 23.363], [5.041, 9.854, 19.149], [1.736, 8.252, 21.779], [1.824, 6.118, 16.697], [1.74, 0.277, 21.973], [3.489, 9.664, 22.262], [5.239, 8.252, 21.781], [4.193, 7.455, 14.014], [10.492, 5.848, 23.786], [3.489, 3.041, 23.734], [8.739, 5.525, 21.977], [10.489, 8.288, 23.735], [5.238, 3.002, 21.777], [6.985, 3.04, 23.733], [6.989, 8.29, 23.738], [3.49, 0.601, 23.787], [6.917, 9.69, 20.059], [3.61, 4.324, 19.951], [3.36, 9.168, 17.88], [3.49, 4.413, 22.262], [10.489, 9.663, 22.265], [9.017, 1.048, 19.231], [2.687, 8.551, 14.792], [10.49, 3.04, 23.732], [6.988, 0.601, 23.792], [1.74, 3.003, 21.777], [1.14, 3.661, 14.883], [0.081, 9.44, 20.07], [3.49, 5.85, 23.79], [4.46, 6.046, 17.724], [8.738, 8.252, 21.781], [5.241, 0.277, 21.973], [8.736, 9.618, 19.276], [5.735, 0.341, 17.403], [5.238, 5.527, 21.974], [1.775, 6.692, 19.306], [6.989, 9.663, 22.267], [6.12, 8.338, 17.847], [1.741, 6.997, 23.361], [5.106, 3.075, 19.625], [9.942, 4.5, 19.675], [2.485, 9.825, 16.249], [8.738, 0.276, 21.978], [3.428, 9.387, 20.236], [5.24, 1.748, 23.361], [6.142, 2.937, 14.774], [8.739, 1.748, 23.362], [5.239, 6.998, 23.363], [6.988, 5.851, 23.787], [3.522, 1.092, 16.236], [9.676, 8.603, 16.34], [5.395, 5.923, 15.015], [10.49, 0.6, 23.788], [1.74, 1.75, 23.36], [2.126, 3.456, 17.557], [9.859, 5.07, 16.414], [1.801, 8.61, 19.403], [6.988, 4.414, 22.262], [6.961, 3.81, 20.054], [10.49, 4.414, 22.262], [5.417, 3.066, 17.581], [7.284, 5.68, 17.403], [0.848, 9.168, 17.29], [9.171, 5.624, 18.18], [1.742, 5.528, 21.971], [1.176, 5.637, 15.016], [3.485, 8.291, 23.732], [8.738, 3.002, 21.779], [4.696, 4.337, 13.73], [4.592, 8.675, 12.509], [10.132, 1.144, 14.589], [4.633, 1.226, 19.542], [9.492, 9.965, 14.783], [2.222, 2.658, 15.98], [8.114, 5.258, 14.475], [6.559, 9.625, 16.385], [8.396, 3.953, 15.9], [10.189, 9.402, 12.146], [5.861, 6.738, 16.759], [6.224, 1.42, 13.462], [7.83, 7.651, 15.733], [8.318, 9.822, 17.217], [5.327, 8.373, 15.517], [5.18, 2.002, 16.217], [2.964, 5.791, 14.078], [1.133, 0.984, 15.634], [7.918, 7.788, 13.205], [8.393, 3.478, 17.686], [8.97, 2.433, 15.175], [6.26, 0.467, 15.044], [10.081, 7.117, 14.725], [7.607, 0.425, 12.673], [8.354, 9.307, 12.213], [3.812, 3.321, 15.268]]}, "structure_after_r2SCAN": {"cell_angstrom": [10.5, 10.5, 29.0], "elements": "Si O O O O O O O O O Si Si O Si O O O O O Si O O Si Si Si O O Si O O O O O Si Si Si Si O O O Si O Si O O Si O Si O O O O O O O Si Si O O Si O Si Si O O Si O O O O O Si Hf Hf O Hf Hf O O O Hf O Hf O O O O O O O O O O O Hf Hf O O O O O O O O O O O Hf O O O Hf O Hf Hf O Hf O O Hf O Hf Hf O O Hf O O Hf O O Hf Hf O Hf O O O Hf O Hf O O Hf O Ti O O Ti O Ti Ti O Ta Ti O O O Ti O O O O O O O O Ta O", "tags": "0100100000001111101000011001101000111101010101101010101100100110000111101112121222122222222111221122211212211212121112121222111221112121111212211111111111111111111111111", "positions_angstrom": [[1.001, 0.464, 6.206], [0.81, 9.501, 9.912], [0.733, 9.462, 5.579], [10.414, 1.648, 5.865], [2.277, 10.154, 11.929], [9.079, 9.995, 8.543], [3.467, 5.588, 7.418], [7.79, 6.24, 5.218], [2.524, 7.428, 5.593], [0.857, 7.606, 7.531], [3.625, 1.691, 6.67], [9.263, 5.832, 5.801], [1.345, 2.552, 11.142], [3.914, 10.018, 11.789], [9.373, 3.534, 11.606], [7.282, 5.632, 11.525], [5.475, 4.49, 10.167], [1.061, 4.887, 7.768], [10.106, 1.292, 12.648], [0.24, 6.236, 8.161], [2.949, 3.075, 7.156], [9.174, 3.035, 7.898], [0.988, 7.881, 5.928], [7.819, 6.727, 14.255], [2.376, 3.773, 11.069], [4.939, 6.402, 5.27], [7.831, 2.153, 5.84], [10.298, 2.213, 11.354], [0.169, 6.573, 9.695], [4.55, 7.909, 7.35], [4.885, 1.965, 10.014], [6.599, 3.22, 7.898], [0.977, 0.293, 7.812], [2.572, 4.368, 8.031], [8.688, 4.949, 11.155], [-0.02, 0.086, 9.067], [0.659, 6.362, 11.19], [7.656, 9.15, 10.475], [10.41, 6.859, 5.208], [4.846, 6.012, 12.259], [3.802, 6.824, 6.385], [7.364, 2.589, 10.183], [9.294, 2.764, 6.274], [8.503, 4.764, 9.542], [5.089, 1.95, 6.002], [5.77, 5.904, 10.922], [2.855, 4.014, 9.549], [7.906, 3.385, 8.875], [4.599, 0.772, 12.572], [3.947, 0.714, 7.903], [6.003, 3.076, 12.345], [9.305, 6.053, 7.425], [10.002, 1.325, 10.014], [6.349, 5.993, 7.38], [1.548, 5.098, 11.405], [5.864, 3.024, 10.71], [7.565, 9.588, 8.874], [6.233, 4.165, 5.443], [1.499, 7.644, 11.686], [6.339, 5.727, 5.773], [6.504, 0.295, 8.648], [4.946, 0.593, 9.168], [1.075, 9.198, 11.456], [2.498, 0.951, 5.758], [7.126, 8.416, 7.855], [6.422, 2.822, 6.311], [9.533, 4.225, 5.548], [9.731, 6.021, 11.914], [5.706, 7.029, 9.709], [3.524, 3.571, 12.112], [4.394, 9.988, 10.219], [5.906, 7.376, 8.085], [1.869, 5.393, 17.933], [7.191, 2.852, 19.27], [8.753, 7.475, 17.904], [7.177, 6.786, 22.988], [3.623, 9.801, 18.954], [0.173, 8.04, 21.403], [1.123, 6.244, 16.276], [0.176, 0.065, 21.598], [1.926, 9.452, 21.887], [3.675, 8.04, 21.405], [3.637, 7.448, 13.88], [8.929, 5.636, 23.411], [1.926, 2.829, 23.358], [7.176, 5.313, 21.602], [8.926, 8.076, 23.36], [3.674, 2.789, 21.402], [5.422, 2.828, 23.358], [5.425, 8.078, 23.363], [1.927, 0.389, 23.412], [5.427, 9.635, 19.827], [2.192, 4.246, 19.608], [2.872, 8.967, 17.32], [1.926, 4.201, 21.887], [8.926, 9.45, 21.89], [7.316, 0.962, 18.955], [2.104, 8.594, 14.513], [8.926, 2.827, 23.356], [5.425, 0.388, 23.416], [0.176, 2.79, 21.402], [0.603, 3.644, 14.449], [-1.486, 9.341, 19.758], [1.926, 5.638, 23.414], [3.768, 6.07, 17.659], [7.175, 8.04, 21.405], [3.678, 0.064, 21.598], [7.197, 9.532, 18.944], [4.888, 0.286, 17.294], [3.675, 5.315, 21.599], [0.319, 6.328, 18.84], [5.425, 9.451, 21.892], [5.716, 8.328, 17.735], [0.177, 6.785, 22.985], [3.59, 2.899, 19.296], [8.672, 4.233, 19.523], [1.765, 9.787, 16.012], [7.175, 0.064, 21.603], [1.802, 9.163, 19.714], [3.676, 1.536, 22.986], [5.789, 3.08, 14.84], [7.176, 1.536, 22.987], [3.675, 6.786, 22.988], [5.424, 5.639, 23.412], [2.831, 1.018, 15.859], [8.972, 8.51, 16.167], [4.744, 5.904, 15.006], [8.926, 0.388, 23.412], [0.177, 1.537, 22.985], [1.591, 3.577, 17.062], [9.151, 4.81, 16.134], [0.118, 8.274, 19.2], [5.424, 4.201, 21.887], [5.443, 3.657, 19.721], [8.927, 4.201, 21.886], [4.397, 2.943, 17.416], [6.644, 5.73, 17.508], [0.137, 9.133, 17.111], [8.629, 5.473, 17.911], [0.178, 5.315, 21.595], [0.57, 5.616, 14.608], [1.922, 8.079, 23.357], [7.175, 2.79, 21.403], [4.54, 4.324, 13.658], [4.346, 8.651, 12.465], [9.518, 1.042, 14.349], [2.966, 1.097, 19.064], [8.913, 9.82, 14.415], [1.66, 2.65, 15.561], [7.415, 5.185, 14.17], [5.774, 9.656, 16.232], [7.604, 3.744, 15.531], [10.079, 9.203, 12.1], [5.256, 6.713, 16.74], [6.053, 1.452, 13.398], [7.167, 7.48, 15.545], [7.582, 9.796, 16.867], [4.72, 8.334, 15.411], [4.499, 1.923, 16.033], [2.403, 5.837, 13.82], [0.398, 1.034, 15.496], [7.482, 7.761, 12.998], [7.387, 3.321, 17.249], [8.228, 2.262, 14.663], [5.708, 0.552, 14.974], [9.433, 7.029, 14.575], [7.327, 0.408, 12.595], [8.219, 9.307, 12.276], [3.341, 3.168, 14.868]]}, "run_times": ["melt and quench of 2 cells with the learned potential PET-MAD, 64 runs (169 atoms): 2,321 to 8,262 s each on 4 vCPUs (AMD EPYC, Intel Xeon).", "r²SCAN relaxation, 128 runs (169 atoms): 108 to 1,834 s each on 16 vCPUs (AMD EPYC, Intel Xeon).", "HSE06 single point, 4 runs (169 atoms): 456 to 996 s each on 16 vCPUs (AMD EPYC, Intel Xeon)."]}